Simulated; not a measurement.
{"formula": "Mg2Ir12P7", "space_group": "P-6", "property": "electric field gradients and quadrupole couplings", "method": {"name": "r²SCAN", "program": "dft", "known_error": "These runs use's own PAW data, which differ from the ground state's."}, "notes": ["The gradients are for atoms at rest. Vzz is the tensor's principal value of largest size. A coupling is the size of eQVzz/h, for the isotope's tabulated quadrupole moment Q (Stone, IAEA, INDC(NDS)-0833, 2021). A site's number counts its element's sites in the structure's order.", "Spin–orbit coupling is left out, which can move the gradients at and beside Ir. In our tests it moved some heavy elements' by next to nothing, and Bi's in Bi₂Se₃ by over half."], "structure": {"cell": {"a": 9.639, "c": 3.764}, "sites": [["Mg", "1a", 0, 0, 0], ["Mg", "1d", "1/3", "2/3", 0.5], ["Ir", "3j", 0.1281, 0.4073, 0], ["Ir", "3j", 0.4006, 0.2236, 0], ["Ir", "3k", 0.0491, 0.7934, 0.5], ["Ir", "3k", 0.5082, 0.0607, 0.5], ["P", "1e", "2/3", "1/3", 0], ["P", "3j", 0.077, 0.6157, 0], ["P", "3k", 0.2573, 0.0472, 0.5]], "relaxed_in": "r²SCAN", "starting_structure": "a guess, made by putting other elements into another crystal's structure, and relaxing or resizing it with learned potentials"}, "values": {"sites": {"Mg1": {"Vzz_1e21_V_per_m2": -0.1, "asymmetry": 0.0, "isotope": "25Mg", "quadrupole_coupling_size_MHz": 0.486, "highest_NQR_line_MHz": 0.146}, "Mg2": {"Vzz_1e21_V_per_m2": -0.18, "asymmetry": 0.0, "isotope": "25Mg", "quadrupole_coupling_size_MHz": 0.868, "highest_NQR_line_MHz": 0.261}, "Ir1": {"Vzz_1e21_V_per_m2": -12.5, "asymmetry": 0.51, "Vzz_axis": "at right angles to c", "isotope": "191Ir", "quadrupole_coupling_size_MHz": 246, "highest_NQR_line_MHz": 128}, "Ir2": {"Vzz_1e21_V_per_m2": -3.84, "asymmetry": 0.6, "Vzz_axis": "at right angles to c", "isotope": "191Ir", "quadrupole_coupling_size_MHz": 75.7, "highest_NQR_line_MHz": 40.1}, "Ir3": {"Vzz_1e21_V_per_m2": -13.9, "asymmetry": 0.35, "Vzz_axis": "at right angles to c", "isotope": "191Ir", "quadrupole_coupling_size_MHz": 274, "highest_NQR_line_MHz": 140}, "Ir4": {"Vzz_1e21_V_per_m2": 7.9, "asymmetry": 0.19, "Vzz_axis": "along c", "isotope": "191Ir", "quadrupole_coupling_size_MHz": 156, "highest_NQR_line_MHz": 78.4}, "P1": {"Vzz_1e21_V_per_m2": 8.17, "asymmetry": 0.0}, "P2": {"Vzz_1e21_V_per_m2": -3.6, "asymmetry": 0.58}, "P3": {"Vzz_1e21_V_per_m2": 3.8, "asymmetry": 0.77}}}, "ground_state": {"method": "r²SCAN", "program": "dft", "energy_above_hull_meV_per_atom": 54, "magnetic_order": "none"}, "notes_on_the_results": {"notes": ["By Löwdin's projections in the DFT code, Ir1's d orbitals hold 8.17 electrons, and dxy + dx²−y² − (dxz + dyz)/2 − dz² is +0.20, with z along the axis of Vzz; Ir3's d orbitals hold 8.18 electrons, and dxy + dx²−y² − (dxz + dyz)/2 − dz² is +0.20, with z along the axis of Vzz; Ir4's d orbitals hold 8.13 electrons, and dxy + dx²−y² − (dxz + dyz)/2 − dz² is +0.10, with z along the axis of Vzz. These counts move charge from anions to cations, so they compare only between sites with like neighbours, and to about 0.03 electron. A positive imbalance makes Vzz more positive, but uneven p orbitals, which aren't counted, often outweigh it.", "The gradient at Ir1, Ir2, Ir3 and Ir4 is less sure than the known error says.", "At Mg1, Mg2, P1, P2 and P3, a coarser mesh of k-points may change the gradient by up to a quarter, or by 0.04 × 10²¹ V/m² where it is small."]}, "run_times": {"this_property": ["r²SCAN single point with electric field gradients (21 atoms, 833 k-points): 2.0 min on 4 vCPUs (Intel Xeon).", "r²SCAN single point with electric field gradients on a coarser k-mesh as a check (21 atoms, 325 k-points): 34 s on 4 vCPUs (Intel Xeon).", "r²SCAN single point (21 atoms, 325 k-points): 23 s on 16 vCPUs (Intel Xeon).", "Together these used 16 vCPU-minutes."]}}